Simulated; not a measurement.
{"fragment": "SiH3Br", "formula": "SiH3Br", "face": "Mo(321)", "about": "Part of a network of reactions for the thermal atomic layer deposition of Mo on itself. The slab was cut from the crystal at rev-vdW-DF2's lattice (a = 3.149 Å), and is 8.2 Å thick, with its lowest 45% of atoms held. It has narrow (110) terraces, between close-packed steps. In rev-vdW-DF2's tests of this slab with Cl, CO and an adatom, a finer k-mesh than the energies' moved an energy of adsorption by up to 0.02 eV (0.9%), a wider cell (where the site was the same) by 0.010 eV (0.5%), and more held layers by 0.007 eV (0.4%), where the percentages are of those energies' mean size.", "method": "Plane-wave PAW DFT. rev-vdW-DF2 made the structures and vibrations, from starts that learned potentials proposed, and r²SCAN+rVV10, optB88-vdW and RPBE are single points on those structures. optB88-vdW is close kin to rev-vdW-DF2, so their agreement shows little, and RPBE has no dispersion, so it binds large fragments too weakly. A star marks what is adsorbed. Each fragment is alone in its cell on a clean face, where a film that grows is crowded and rough. Energies are electronic, with no zero-point energy unless they say so. The slab is Mo66, with its lowest 30 atoms held, in a cell of 1.11 nm² by 27.5 Å, with a dipole correction. Its k-mesh is 2×2 shifted for structures and 3×3 for energies, which are extrapolated from a Gaussian smearing of 0.2 eV. Each energy had a search for lower electronic states. rev-vdW-DF2's also tested for a magnet, and the other methods have spin only where it found one. Free molecules and solids were relaxed in rev-vdW-DF2 too, in cells and meshes of their own, and each method has one cutoff for them and the slab. Atoms count as bonded within 1.22 times the sum of their covalent radii plus 0.1 Å, and hollows of different stacking aren't told apart. Wavenumbers are with the slab held still, so by the reduced mass the stretch of a bond to one of its atoms is too low, by up to about half where that atom is much the lighter.", "search": "The learned potential PET-MAD relaxed 40 starts, which were made by bringing the free molecule down onto the face, so a form that lies behind a barrier isn't among them. Another learned potential relaxed 96 more starts. DFT relaxed 4 of the proposed structures.", "known_errors": ["Against 9 binding energies of H, O and small molecules on Ru, Rh and Ir, derived from measurements, the mean absolute error was 0.33 eV (29% of the mean size) in rev-vdW-DF2, 0.49 (43%) in r²SCAN+rVV10, 0.33 (29%) in optB88-vdW and 0.29 (25%) in RPBE. In rev-vdW-DF2, all of them were too strong. RPBE's error is mostly that of NH₃ and two alkanes, which it binds too weakly or not at all. In rev-vdW-DF2, 7 differences between them of over 0.2 eV (0.61 on average) were 25% off, and 100% had the right sign. So rev-vdW-DF2 missed our pass mark (0.2 eV and 25%, with differences under 50% off and 85% right in sign). Trends between faces are barely tested. No measured case had a halogen, a precursor or a large ligand, or was on Mo or a compound.", "A random 75 early fragments were searched again, about three times as hard and from another seed. In rev-vdW-DF2 that found a state over 0.1 eV lower (3% of a mean formation energy) in 6 of them, by at most 0.8 eV. The larger ones among them had had about 50 to 65 starts on PET-MAD, where later ones have 112."], "first_starts_that_became_something_else_on_PET-MAD": {"SiH* + Br* + 2 H*": 16, "SiH2* + Br* + H*": 14, "SiH3* + Br*": 4, "Br* + 3 H* + Si*": 4, "others": 2}, "outcome": "No minimum was found in which it stays whole. In rev-vdW-DF2 the lowest of its starts relaxed to SiH* + Br* + 2 H*.", "run_times": ["a search for a fragment's poses with the learned potential PET-MAD (71 atoms): 185 s on 16 vCPUs (Intel Xeon).", "relaxations with a learned potential, and not DFT (71 atoms): 16 s on one shared H100.", "rev-vdW-DF2 relaxation of a slab, 5 runs (66 to 71 atoms): 29 to 807 s each on 16 vCPUs (AMD EPYC, Intel Xeon).", "rev-vdW-DF2 single point on a slab, with a search for lower electronic states, 2 runs (66 atoms): 27 to 326 s each on 16 vCPUs (AMD EPYC).", "r²SCAN+rVV10 single point on a slab, with a search for lower electronic states (66 atoms): 185 s on 16 vCPUs (AMD EPYC).", "optB88-vdW single point on a slab, with a search for lower electronic states (66 atoms): 40 s on 16 vCPUs (AMD EPYC).", "RPBE single point on a slab, with a search for lower electronic states (66 atoms): 35 s on 16 vCPUs (AMD EPYC)."]}